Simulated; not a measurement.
{"fragment": "Ru(PhEt)", "formula": "RuC8H10", "covered_by": "O*, 18 in the cell, or 13.3 a nm²", "abbreviations": {"PhEt": "ethylbenzene, C8H10"}, "face": "Ru(10-15)", "about": "Part of a network of reactions for the thermal atomic layer deposition of Ru on itself. The slab was cut from the crystal at rev-vdW-DF2's lattice (a = 2.711, c = 4.276 Å), and is 7.2 Å thick, with its lowest 50% of atoms held. It has narrow (0001) terraces, between steps of both close-packed sorts. In rev-vdW-DF2's tests of this slab with Cl, CO and an adatom, a finer k-mesh than the energies' moved an energy of adsorption by up to 0.01 eV (0.6%), a wider cell (where the site was the same) by 0.01 eV (0.6%), and more held layers by 0.13 eV (7.0%), where the percentages are of those energies' mean size.", "method": "Plane-wave PAW DFT in our DFT code. rev-vdW-DF2 made the structures and vibrations, from starts that learned potentials proposed, and r²SCAN+rVV10, optB88-vdW and RPBE are single points on those structures. optB88-vdW is close kin to rev-vdW-DF2, so their agreement shows little. RPBE has no dispersion, so it binds large fragments too weakly, to the slab and to each other. A star marks what is adsorbed. Energies are electronic, with no zero-point energy unless they say so. PET-MAD ran with D3 dispersion. The slab is Ru80, with its lowest 40 atoms held, in a cell of 1.35 nm² by 25 Å, with a dipole correction. Its k-mesh is 2×2 shifted for structures and 3×3 for energies, which are extrapolated from a Gaussian smearing of 0.2 eV. Each energy had a search for lower electronic states. rev-vdW-DF2's also tested for a magnet, and the other methods have spin only where it found one. In a bond or a structure the slab's atoms are marked (s) and the layer's (l), and z is from the slab's highest atom under the layer alone. Atoms count as bonded within 1.22 times the sum of their covalent radii plus 0.1 Å, and hollows of different stacking aren't told apart. Wavenumbers are with the slab held still, so by the reduced mass the stretch of a bond to one of its atoms is too low, by up to about half where that atom is much the lighter. The layer is held still too, so the stretch of a heavy atom's bond to one of its light atoms can be several times too low. The layer's copies are spectators, and whatever the equation names is added to them. Every structure has that same count, which stay whole on the slab but are arranged anew, and its energy is taken against the layer alone, as its own search arranged it, which needn't be the lowest way. What is added can squeeze the spectators into the rest of a small cell, which can cost more than on a wide face at this coverage. Only a metal atom that is added, bare or in a complex, may bond to spectators, and not if one of its ligands is their like. Any other bond to one counts as another species, and so as another step. Whether such a layer would form, or last at a process's temperature, isn't tested here.", "the_layer_alone_in_rev-vdW-DF2": {"copies_by_their_bonds": {"O to 3 Ru": 13, "O to 2 Ru": 5}}, "known_errors": ["Against 9 binding energies of H, O and small molecules on Ru, Rh and Ir, derived from measurements, the mean absolute error was 0.33 eV (29% of the mean size) in rev-vdW-DF2, 0.49 (43%) in r²SCAN+rVV10, 0.33 (29%) in optB88-vdW and 0.29 (25%) in RPBE. In rev-vdW-DF2, all of them were too strong. RPBE's error is mostly that of NH₃ and two alkanes, which it binds too weakly or not at all. In rev-vdW-DF2, 7 differences between them of over 0.2 eV (0.61 on average) were 25% off, and 100% had the right sign. So rev-vdW-DF2 missed our pass mark (0.2 eV and 25%, with differences under 50% off and 85% right in sign). Trends between faces are barely tested. No measured case had a halogen, a precursor or a large ligand, or was on Mo or a compound.", "In all 26 whole reactions that were checked against tabulated enthalpies (of metal halides, carbonyls and RuO₄), all four methods put the way from the gaseous precursor to the film too far uphill, by a mean 1.6 to 1.9 eV a molecule (47% to 57% of the mean size). Their spread doesn't show this error, and how it's shared among the steps is unknown.", "That check is of clean faces. Among spectators only two values were checked, water's binding among O on Ru and CO's barrier to burning among O on Rh (with 0.44 of a layer, against the measured 0.5), and the mean absolute error was 0.18 eV (20% of the mean size) in rev-vdW-DF2, 0.33 (37%) in r²SCAN+rVV10, 0.18 (21%) in optB88-vdW and 0.27 (30%) in RPBE. These are too few for a pass.", "A lower arrangement may exist. A fragment that is no step's reactant has seldom had such a start.", "Of 161 random states and tops on covered faces, a search twice as long from another seed found one lower by over 0.1 eV for 29 (18%), by 1.12 eV at most, and only a higher one for 25. It found one for 1 of the 2 that had none.", "In 14 random cases with no spin in the narrower cells, VASP's r²SCAN+rVV10 gave the saddles' heights over their two ends within 0.008 eV of this program's on average (1.0% of their mean size), and 0.04 eV at worst."], "search": "The learned potential PET-MAD relaxed 64 starts, and then 32 changes to the lowest. Some were set aside, as two spectators came within bonding distance (5 starts); it broke up (1 start). Another learned potential relaxed the lowest again. DFT relaxed 5 of the proposed structures.", "reaction": "Ru(solid) + 8 CH4(g) → Ru(PhEt)* + 11 H2(g)", "its_energy_eV": {"covered": {"rev-vdW-DF2": 6.58, "r²SCAN+rVV10": 7.26, "optB88-vdW": 6.32, "RPBE": 9.19, "range": "2.87 eV, 39% of their mean size (0.94 eV without RPBE)", "signs": "agree"}, "clean": {"rev-vdW-DF2": 4.98, "r²SCAN+rVV10": 5.56, "optB88-vdW": 5.05, "RPBE": 7.93}}, "rise_from_the_clean_face_eV": {"rev-vdW-DF2": 1.6, "r²SCAN+rVV10": 1.7, "optB88-vdW": 1.27, "RPBE": 1.27, "range": "0.43 eV, 29% of their mean size (0.43 eV without RPBE)", "signs": "agree"}, "in_rev-vdW-DF2": {"bonded": "Ru to 2 Ru; Ru to a spectator's O (×2)", "bonded_on_the_clean_face": "Ru to 5 Ru; C to 1 Ru (×4)", "bonds_to_the_slab_Å": {"Ru1–Ru(s)": [2.75, 2.83]}, "own_bonds_Å": {"C2–C6": 1.53, "Ru1–C9": 2.25, "C6–C9": 1.51, "Ru1–C10": 2.26, "C9–C10": 1.43, "Ru1–C12": 2.29, "C10–C12": 1.42, "Ru1–C14": 2.24, "C12–C14": 1.41, "Ru1–C16": 2.17, "C14–C16": 1.43, "Ru1–C18": 2.19, "C9–C18": 1.43, "C16–C18": 1.42}, "bader_charge_e": 1.17, "bader_charges_e": {"Ru1": 0.89, "C2": 0.03, "C6": 0.06, "C9": -0.04, "C10": -0.08, "C12": -0.07, "C14": -0.06, "C16": -0.07, "C18": -0.08}, "work_function_eV": {"the_layer_alone": 6.83, "with_it": 4.97}, "wavenumbers_cm-1": "38 49 86 102 109 132 173 202 230 264 307 313 352 409 423 455 529 592 614 741 759 825 885 906 948 966 969 986 998 1016 1059 1071 1128 1142 1171 1249 1271 1324 1362 1370 1390 1416 1438 1444 1452 1477 1495 2914 2949 2958 3018 3031 3083 3087 3098 3110 3133", "to_the_nearest_spectators_Å": ["Ru1–O(l) 1.98", "Ru1–O(l) 2.06", "H11–O(l) 2.40"], "structure_Å": "Ru1 0.00 0.00 1.60; C2 -0.21 -3.81 3.13; H3 -1.19 -3.96 3.60; H4 0.39 -4.72 3.29; H5 -0.37 -3.70 2.05; C6 0.53 -2.61 3.72; H7 0.61 -2.71 4.82; H8 1.56 -2.58 3.34; C9 -0.11 -1.26 3.45; C10 -1.43 -1.13 2.93; H11 -2.01 -2.01 2.67; C12 -2.00 0.16 2.70; H13 -2.99 0.22 2.25; C14 -1.25 1.34 2.89; H15 -1.67 2.30 2.61; C16 0.09 1.22 3.39; H17 0.71 2.11 3.49; C18 0.62 -0.06 3.70; H19 1.67 -0.13 4.00; Ru(s) 1.51 1.35 -0.26; Ru(s) 1.78 -1.18 -0.26; O(l) 1.94 0.10 1.23; O(l) -0.96 -0.17 -0.22; O(l) -2.97 -1.72 0.50"}, "notes": ["Ru(PhEt)* is bound differently on the clean face (Ru to 5 Ru; C to 1 Ru (×4)), so the two faces' values are of unlike states."], "doubts": ["Some of these results are doubtful; see the notes after them."], "notes_on_the_results": {"doubts": ["Ru(PhEt)* on the clean face has a ring that lies on the slab, and holds its Ru by only one carbon, so it's well on the way to splitting."]}, "run_times": ["a search for a fragment's layers with the learned potential PET-MAD (112 atoms): 3,385 s on 16 vCPUs (AMD EPYC).", "anneals by molecular dynamics, and relaxations with a learned potential, and not DFT (98 atoms): 121 s on one shared H100.", "relaxations with a learned potential, and not DFT, 2 runs (98 to 117 atoms): 1 s each on one shared H100.", "rev-vdW-DF2 relaxation of a slab in our DFT code, 10 runs (98 to 117 atoms): 80 to 1,360 s each on 16 vCPUs (AMD EPYC, Intel Xeon).", "rev-vdW-DF2 single point on a slab in our DFT code, with a search for lower electronic states, 5 runs (98 to 117 atoms): 41 to 1,660 s each on 16 vCPUs (AMD EPYC, Intel Xeon).", "a search for a fragment's poses with the learned potential PET-MAD (99 atoms): 751 s on 16 vCPUs (AMD EPYC).", "a search for a fragment's poses among spectators with the learned potential PET-MAD (117 atoms): 604 s on 16 vCPUs (AMD EPYC).", "r²SCAN+rVV10 single point on a slab in our DFT code, with a search for lower electronic states, 2 runs (98 to 117 atoms): 565 to 934 s each on 16 vCPUs (Intel Xeon).", "optB88-vdW single point on a slab in our DFT code, with a search for lower electronic states, 2 runs (98 to 117 atoms): 88 to 181 s each on 16 vCPUs (AMD EPYC, Intel Xeon).", "RPBE single point on a slab in our DFT code, with a search for lower electronic states, 2 runs (98 to 117 atoms): 87 to 127 s each on 16 vCPUs (AMD EPYC, Intel Xeon).", "rev-vdW-DF2 force constants of an adsorbate by finite differences in our DFT code, 4 runs (117 atoms): 692 to 1,724 s each on 16 vCPUs (AMD EPYC, Intel Xeon)."]}